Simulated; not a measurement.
{"title": "Infrared bands before and after a step. Dissociative adsorption, on bare α-quartz SiO₂(0001), closed by siloxane bridges: HfCl₄ dissociates at its bond to Cl", "sort": "dissociative adsorption", "process": "Steps of this sort occur in chemical vapour and atomic layer deposition. These molecules and this surface are one of many combinations that were calculated for comparison, and need not be a working process.", "equation": "HfCl₄ → HfCl₃* + Cl*", "notation": "A star marks what is bound to the surface.", "surface": "bare α-quartz SiO₂(0001), closed by siloxane bridges", "molecules": ["HfCl₄, hafnium tetrachloride"], "series": [{"series": "on several surfaces: HfCl₄ dissociates at its bond to Cl", "what_changes": "the surface", "here": "bare α-quartz SiO₂(0001), closed by siloxane bridges"}, {"series": "on bare α-quartz SiO₂(0001), closed by siloxane bridges: MCl₄ dissociates at its bond to Cl", "what_changes": "the central atom M", "here": "Hf"}, {"series": "on bare α-quartz SiO₂(0001), closed by siloxane bridges: HfL₄ dissociates at its bond to L", "what_changes": "the ligand L", "here": "Cl"}], "method": {"structures": "The slab was cut from the bulk crystal, with five planes of Si. Its lowest layers are held at the bulk's places, and their cut bonds are capped with OH. Its top was annealed with the learned potential PET-MAD-S 1.6, and r²SCAN+rVV10 then chose among several forms. The cell has r²SCAN+rVV10's own lattice constants. Its highest filled level lies at its back. A learned potential (or in a few steps a rule) proposed the step's product, and r²SCAN+rVV10 in our DFT code relaxed it and the surface before the step. Lower forms may exist. The periodic cell is 12.88 by 12.88 Å at 120°, with about 10 Å of vacuum along z. For this record each method relaxed all but the 56 held atoms again, in that same cell, by our quasi-Newton optimiser on VASP's forces, to 0.015 eV/Å unless a doubt says otherwise.", "dft": "Plane-wave PAW DFT in VASP 6.6.1, with a cutoff of 520 eV, the Γ point alone, Gaussian smearing of 0.01 eV, a dipole correction, and no spin unless a note says so. A value is r²SCAN+rVV10's unless it names another method.", "vibrations": "Each method's force constants are from central differences of its forces, at ±0.03 Å, or ±0.015 Å for an H on C, N, O, F or another H. Only the atoms whose positions are listed move: the added and the reacting groups, some other groups whose bond to H the step stretches, shortens or turns, and some of the atoms that hold them. The others are held in place, and atoms that a translation of the slab relates share their constants.", "bands": "A band gathers nearby modes with one assignment, and gives their summed intensity and their mean wavenumber, weighted by the intensities of r²SCAN+rVV10's modes. Another method's modes, and those with every moving H replaced by D, are matched by overlap, and left out where that is poor. Modes under 300 cm⁻¹ aren't given, nor the slab's own, nor most that are dark because like groups move out of phase. A band's coupling is the kinetic energy that the held neighbours would have as free masses, as a share of its own. It's stated from 4%, where the band is less sure, and the band is left out from 8%, or from 30% for a ligand's own motion. Some that are given still lie among the slab's own phonons, and would mix with them.", "assignments": "Our code makes the assignments, by each bond's share of the potential energy and the bends' kinetic energies. Shares are rough for bends, and for bonds in a ring or a bridge, so a name with a share under half is unsure too. “On” lists a group's bonded neighbours, and a dash says nothing of a bond's order. Symmetric and antisymmetric compare a bridge's bonds to like atoms, and otherwise the like bonds of the atom that is named first. A skeletal bend changes the directions of the named atom's bonds to heavy atoms. Its share is scaled down above 1100 cm⁻¹, where such motion is mostly recoil. A force constant is the Cartesian one between the bond's two atoms, along the bond, and not a valence one.", "intensities": "An intensity is the usual double-harmonic one, per mole of cells, for only the named directions of the field. The normal one is from the slope of the whole cell's dipole, so it includes the slab's screening, and is that for a field in the vacuum. The in-plane one sums both directions, from PBEsol's Born charges by perturbation theory, with no dipole correction. These are rough on so few k-points, and what their sum misses zero by is taken off the slab's own heavy atoms. "}, "known_errors": ["Against 27 measured bands of groups on oxides and nitrides, mostly as powders or films, r²SCAN+rVV10's wavenumbers (with anharmonicity for stretches of H, and otherwise harmonic) are a median 1.5% off, or 27 cm⁻¹, with 11 too high. 25 are within 6%, and the worst is 9% off. Of 24 differences of 20 cm⁻¹ or more between like bands, 19 have the right sign, and their median error is 60%. 2 more measured bands couldn't be matched with a calculated one. 1 hadn't finished, and couldn't turn the verdict. That missed our marks, which were a median of 2.5%, nine in ten within 6%, four signs in five, and differences to 50%.", "Intensities weren't checked on surfaces. In 21 measured bands of 8 small gases, r²SCAN+rVV10's are a median 18% off, and lie between 0.7 and 1.6 times the measured ones, which are themselves unsure by 10 to 20%.", "On 10 structures, letting one more shell of atoms move moved the bands above 1200 cm⁻¹ by a median of under 0.1% (at most 0.9%), and moved or split the lower ones by a median 0.7% (at most 7.4%). The former's intensities of over 10 km/mol changed by a median of under 1% (at most 87%).", "On 10 structures, a cutoff of 800 eV with finer grids (or on a metal a finer k-mesh and semicore shells) moved the bands above 1200 cm⁻¹ by a median 0.4% (at most 0.9%), and moved or split the lower ones by a median 0.2% (at most 2.1%). The former's intensities of over 10 km/mol changed by a median 3% (at most 25%).", "Wavenumbers are unscaled, and are for this one structure at rest, with its periodic images moving in phase. Overtones, Fermi resonances, line widths, temperature, other conformers and sites, and coupling to groups that are held are all left out."], "after_the_step": {"moving_atoms": "HfSi₅O₃Cl₄", "modes_given": "4 of 39", "bands": [{"assignment": "antisymmetric Si–O stretch of O on Hf and two Si", "at": "O122", "modes": 1, "harmonic_per_cm": {"r²SCAN+rVV10": 1071, "rev-vdW-DF2": 1031, "PBEsol": 1035}, "normal_intensity_km_per_mol": {"r²SCAN+rVV10": 24, "rev-vdW-DF2": 26, "PBEsol": 26}, "in_plane_intensity_km_per_mol": {"PBEsol": 410}, "bond_Å": {"r²SCAN+rVV10": 1.628, "rev-vdW-DF2": 1.64, "PBEsol": 1.64}, "force_constant_eV_per_Å2": 24.8}, {"assignment": "Si–O stretch of O on Hf and Si", "at": "O81", "share_percent": 59, "modes": 1, "harmonic_per_cm": {"r²SCAN+rVV10": 1014, "rev-vdW-DF2": 983, "PBEsol": 990}, "normal_intensity_km_per_mol": {"r²SCAN+rVV10": 210, "rev-vdW-DF2": 200, "PBEsol": 200}, "in_plane_intensity_km_per_mol": {"PBEsol": 180}, "bond_Å": {"r²SCAN+rVV10": 1.607, "rev-vdW-DF2": 1.619, "PBEsol": 1.62}, "force_constant_eV_per_Å2": 26.2}, {"assignment": "antisymmetric Si–O stretch of O on Hf and two Si", "at": "O80", "share_percent": 80, "modes": 1, "harmonic_per_cm": {"r²SCAN+rVV10": 997, "rev-vdW-DF2": 963, "PBEsol": 977}, "normal_intensity_km_per_mol": {"r²SCAN+rVV10": 5.2, "rev-vdW-DF2": 3.9, "PBEsol": 9.5}, "in_plane_intensity_km_per_mol": {"PBEsol": 1200}, "bond_Å": {"r²SCAN+rVV10": 1.632, "rev-vdW-DF2": 1.643, "PBEsol": 1.638}, "force_constant_eV_per_Å2": 24.1}, {"assignment": "Hf–Cl stretch of Cl on Hf", "at": "Cl129", "modes": 1, "harmonic_per_cm": {"r²SCAN+rVV10": 388, "rev-vdW-DF2": 380, "PBEsol": 387}, "normal_intensity_km_per_mol": {"r²SCAN+rVV10": 20, "rev-vdW-DF2": 17, "PBEsol": 19}, "in_plane_intensity_km_per_mol": {"PBEsol": 28}, "bond_Å": {"r²SCAN+rVV10": 2.305, "rev-vdW-DF2": 2.311, "PBEsol": 2.297}, "force_constant_eV_per_Å2": 15.0}], "strongest_left_out_for_their_coupling": ["symmetric Si–O stretch of O on Hf and two Si", "antisymmetric Hf–Cl stretch of Cl on Hf", "Hf–Cl stretch of Cl on Hf", "skeletal bend at Si on four O", "skeletal bend at Hf on three Cl and three O"], "agreement": "rev-vdW-DF2's wavenumbers lie a mean 3.1% below r²SCAN+rVV10's, and it agrees on the order of 2 of 2 pairs of bands 20 to 200 cm⁻¹ apart. PBEsol's wavenumbers lie a mean 2.0% below r²SCAN+rVV10's, and it agrees on the order of 2 of 2 pairs of bands 20 to 200 cm⁻¹ apart.", "positions_Å": "Si66 2.97 1.72 11.73; Si68 7.95 0.37 12.06; Si69 7.15 5.27 12.11; O80 6.50 0.77 12.69; O81 4.85 3.32 12.82; Si87 5.22 0.01 12.01; Si88 3.97 4.23 11.83; O122 4.02 0.88 12.66; Hf127 5.14 2.17 14.44; Cl128 5.71 5.94 13.37; Cl129 3.44 3.15 15.65; Cl130 5.00 -0.01 15.35; Cl131 7.06 2.90 15.51"}, "notes": ["No bands were calculated before the step, where the reacting site has only bare atoms."], "run_times": ["r²SCAN+rVV10 relaxation in VASP, after a rough warm-up in PBEsol (131 atoms): 1,468 s on 32 vCPUs (AMD EPYC).", "r²SCAN+rVV10 force constants and dipole derivatives by finite differences in VASP, after a rough warm-up in PBEsol, 4 runs (131 atoms): 1,458 to 6,655 s each on 32 vCPUs (AMD EPYC).", "rev-vdW-DF2 relaxation in VASP, after a rough warm-up in PBEsol (131 atoms): 2,161 s on 16 vCPUs (AMD EPYC).", "rev-vdW-DF2 force constants and dipole derivatives by finite differences in VASP, after a rough warm-up in PBEsol, 2 runs (131 atoms): 7,589 to 8,980 s each on 16 vCPUs (AMD EPYC).", "PBEsol relaxation in VASP, after a rough warm-up in PBEsol (131 atoms): 2,607 s on 16 vCPUs (AMD EPYC).", "PBEsol force constants and dipole derivatives by finite differences in VASP, after a rough warm-up in PBEsol, 2 runs (131 atoms): 4,272 to 5,373 s each on 16 vCPUs (AMD EPYC, Intel Xeon).", "PBEsol Born charges by perturbation theory in VASP, after a rough warm-up in PBEsol (131 atoms): 4,547 s on 16 vCPUs (AMD EPYC)."]}